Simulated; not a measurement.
{"formula": "Ca3Ag4In2", "space_group": "C2/m", "property": "surface energy and work function", "of": {"face": "(0 0 1)", "termination": "Ag, with In at 0.78 Å beneath it as cut"}, "method": {"name": "r²SCAN on a slab", "program": "dft"}, "notes": ["The slab is bare and stoichiometric. A learned potential (PET-OMat) chose its cut and starting positions, from which r²SCAN relaxed it, with its middle held."], "caution": "Some of these results are doubtful; see the notes after them.", "structure": {"cell": {"a": 11.248, "b": 4.789, "c": 9.061, "beta": 115.3}, "sites": [["Ca", "2a", 0, 0, 0], ["Ca", "4i", 0.3558, 0, 0.3098], ["Ag", "4i", 0.0802, 0, 0.4147], ["Ag", "4i", 0.2709, 0, 0.934], ["In", "4i", 0.3488, 0, 0.6802]], "relaxed_in": "r²SCAN", "starting_structure": "a calculated one from the Alexandria database", "slab": {"atoms": 18, "thickness_A": 16.4, "surface_cell": {"a": 4.79, "b": 6.11, "gamma": 113.1}}}, "values": {"surface_energy_J_per_m2": null, "work_function_eV": null}, "ground_state": {"method": "r²SCAN", "program": "dft", "energy_above_hull_meV_per_atom": 38, "magnetic_order": "none"}, "notes_on_the_results": {"notes": ["More than 3.5 Å below the face, neighbouring atoms move 0.6 Å against each other as the slab relaxes, so it may no longer be a piece of this crystal. So its figures are unreliable, and none is given as a value.", "The cut breaks 14.9 Ca–Ag (3.31 Å), 7.4 Ag–In (2.95 Å), 7.4 Ca–In (3.39 Å), 3.7 Ag–Ag (2.83 Å) and 3.7 Ca–Ca (3.58 Å) bonds per nm², for the two new faces together."], "on_the_method": {"known_error": "None applies, since it gives no value."}}, "run_times": {"this_property": ["The learned potential PET-OMat, first guess at the structure, which DFT may not use (9 atoms): 17 s on 4 vCPUs (AMD EPYC).", "The learned potential PET-OMat, screening and relaxations of candidate slabs, 3 runs (at most 112 atoms): from 57 s (1 face) to 4.5 min (15 faces) on 16 vCPUs (AMD EPYC), summing to 6.9 min.", "r²SCAN relaxation in a fixed cell, 4 runs (cell with vacuum): from 38 s (18 atoms, 64 k-points, 4 steps) to 1.8 min (54 atoms, 24 k-points, 8 steps) on 16 vCPUs (AMD EPYC), summing to 3.9 min.", "r²SCAN single point, 8 runs: from 20 s (18 atoms, 144 k-points, cell with vacuum) to 2.4 min (54 atoms, 48 k-points, cell with vacuum) on 16 vCPUs (AMD EPYC), summing to 6.6 min.", "Together these used 4.6 vCPU-hours.", "These runs were for 4 cuts of its faces together."]}}